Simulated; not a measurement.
{"film": "amorphous In–Hf oxide (In:Hf = 5:1)", "atoms_in_a_cell": {"In": 50, "Hf": 10, "O": 95}, "method": "Plane-wave PAW calculations in our DFT code, on periodic amorphous cells of 52 to 72 metal atoms, which a learned potential quenched and r²SCAN relaxed. The other methods are single points there, and the nuclei are at rest. DD-PBE0 has 1/ε∞ of exact exchange, and HISS is a double range-separated hybrid. DD-RSH-CAM has Thomas and Fermi's range here, counting any filled outer d shells, which isn't fitted to ε(q) as the published method's is. In the gaps that share is 0.243 and that range 1.26 Å⁻¹, while for ε∞ DD-PBE0's share is 1.11 over r²SCAN's ε∞ of the cell. The structures are from the one k-point (¼, ¼, ¼), and the levels and masses from a 2×2×2 mesh that includes Γ. Permittivities are by perturbation theory, with the field on a shifted 2×2×2 mesh in r²SCAN, and at that one k-point in DD-PBE0, which lowered a hybrid's ε∞ by 1% in a cell of InGaZnO₄. The middle of the smooth cutoff is at 540 eV, or 510 in the hybrids and 570 in TASK, and the ageing's trials were at 330.", "film's_making": "The film is modelled by 6 cubic and periodic cells of 155 atoms, with no surface and no hydrogen of their own. They're fully oxidised (In at +3, Hf at +4), so no cation dopes them, and they have no carriers. A learned potential cooled each from a melt, at 30 K/ps from 1,900 to 700 K, at no pressure. Its cations began mixed at random, and cells so small can't show whether they would separate. 5 more of this film's cells were dropped for beginning to crystallise. r²SCAN relaxed the cells to zero pressure, though a cube keeps a shear stress, mostly of 1 to 2 GPa, and aged them: it put a vacancy (neutral, and +2) or a proton at each O, or a hydride beside each metal atom, relaxed, undid that and relaxed again, and kept forms that were over 0.04 eV lower with no O–O or metal–metal bond. A wider search can still find lower ones. A sputtered or ALD film isn't made so, and its structure may differ.", "definitions": "The gap is from the highest filled level to the lowest empty one. The former is a localised tail state, so it isn't a Tauc gap. An edge's zero is the electrostatic potential within 0.5 Å of the O nuclei, less the free atom's, as a mean. It depends on the PAW datasets, so only changes between films in one method mean anything. Those aren't band offsets, since the zero moves with O's neighbours, as a core level does. The mass is the mean of three at the conduction band's minimum, with no carriers. The ions' part is harmonic and at fixed strain, and one soft mode can raise it greatly, so a film's is its cells' median. A metal atom is bonded to each O within 2.65 Å for In and 2.75 Å for Hf. The number of atoms that a state is spread over is the inverse of the sum of their shares' squares. Bragg strength is the mean of the three largest |⟨exp(ik·r)⟩|², and crystal-like atoms are counted by Steinhardt's q₆, each for the more ordered of the cations and the anions. A cell that passed 0.35 or 25% was dropped.", "known_errors": "The following tests are of the same methods in amorphous In–Ga–Zn oxides, and not in this film. In one cell of InGaZnO₄, Γ alone gave gaps within 0.05 eV (1.1%) of this mesh's in r²SCAN, TASK, HSE06, PBE0, DD-RSH-CAM and G₀W₀, and finer meshes raised r²SCAN's ε∞ by 0.4%. G₀W₀'s gap there, at Γ, was 21% wider from HSE06 than from r²SCAN. Before any ageing, eight cells of InGaZnO₄ that were three times as large had mean gaps at Γ 11 ± 4% narrower in r²SCAN and 7 ± 2% in HSE06 than eight of 168 atoms (with standard errors). So the gap isn't converged in size, probably since a larger cell holds a deeper tail state. In r²SCAN those cells were 1.3 ± 0.8% denser, and their mean bonds 0.1 to 0.2% longer. For ten cells drawn at random across the films, r²SCAN in VASP (at 600 eV, with its own PAW datasets) gave gaps at Γ 1.2 to 2.7% narrower than our DFT code's, and pressures of 0.8 to 1.1 GPa, which our DFT code's stiffnesses turn into 0.8 to 1.2% more volume. With harder datasets, at 750 eV and Γ alone, one of them had −0.6 GPa.", "lab_check": "Measured amorphous oxides with Sn, Si or Mg were compared with the nearest of our films, or with a mean of two. Films with W, Al, Hf or any other added cation weren't checked, nor were any masses, edges or permittivities. Four densities, of In–Si and In–Sn oxides, were 7.2% off in r²SCAN (root mean square), and their changes by 60% of the measured ones, which misses our bars of 5 and 50%. In–Si's three were 5 to 9% too high and In–Sn's 4% too low, but they were measured in different ways. With no bar set, ours were 16 and 21% denser than an ALD Sn–Zn oxide and SnO₂ from solution. The peaks of nine In–O, Sn–O and Zn–O bond lengths were 0.8% off (root mean square), within our bar of 2%. Against six measured gaps of oxides with Sn or Mg, HSE06's were 17 to 45% too narrow (31% on average), which misses our bar of 15%, r²SCAN's 63% and TASK's 36%, while DD-RSH-CAM's were on average 18% too wide. HISS's and DD-PBE0's were 12 and 15% off, either way (root mean squares). No method gave the changes from film to film better than guessing none, though the papers' ways of reading a gap differ by about as much as their films do. A measured gap is an extrapolated onset, which leaves out the tail states that set these.", "cell": 3, "structure_in_r²SCAN": {"cube's_side_Å": 12.6214, "positions_Å": ["In 7.725 0.630 3.825", "In 4.248 10.033 6.651", "In 2.633 2.638 9.510", "In 7.516 6.288 8.789", "In 11.060 11.665 9.832", "In 10.914 12.402 3.597", "In 0.322 12.312 1.149", "In 5.651 2.926 10.858", "In 8.846 3.004 8.812", "In 9.325 12.426 6.745", "In 1.991 11.289 4.342", "In 6.002 0.458 0.831", "In 2.805 0.462 7.083", "In 0.841 6.366 9.772", "In 2.229 7.936 4.651", "In 5.950 9.706 12.374", "In 1.303 12.393 10.603", "In 12.377 2.170 7.865", "In 0.550 5.762 0.673", "In 8.841 9.087 11.400", "In 10.156 8.631 8.218", "In 11.420 3.025 1.533", "In 1.023 9.229 8.313", "In 3.151 8.810 10.820", "In 5.364 3.938 1.765", "In 2.964 10.866 0.653", "In 8.608 2.803 12.528", "In 10.279 5.997 10.677", "In 6.825 5.792 12.026", "In 4.498 11.886 10.419", "In 1.526 5.060 6.615", "In 6.245 0.637 7.317", "In 6.914 7.231 1.938", "In 10.945 5.124 7.743", "In 3.384 5.175 11.495", "In 12.290 3.454 10.995", "In 0.210 9.020 2.457", "In 9.782 12.380 0.317", "In 8.445 4.404 2.760", "In 6.868 9.943 9.049", "In 0.923 1.871 4.393", "In 5.320 6.821 4.711", "In 12.079 9.254 11.840", "In 10.281 3.041 5.187", "In 8.961 6.204 5.414", "In 10.144 6.903 1.379", "In 12.436 11.705 6.899", "In 2.524 2.416 0.591", "In 3.622 7.245 1.613", "In 3.991 1.139 3.262", "Hf 3.685 7.060 8.053", "Hf 5.235 10.370 3.225", "Hf 11.049 9.333 4.960", "Hf 7.653 0.296 10.407", "Hf 8.857 10.102 2.365", "Hf 2.660 4.374 3.327", "Hf 5.301 4.236 7.701", "Hf 6.301 3.549 4.785", "Hf 7.735 9.360 5.875", "Hf 11.957 5.701 3.860", "O 7.917 0.698 0.062", "O 7.180 4.164 8.354", "O 3.627 9.944 4.665", "O 6.510 5.233 3.235", "O 6.652 3.593 0.142", "O 0.435 12.516 3.350", "O 12.194 7.856 0.842", "O 7.256 7.475 5.241", "O 5.548 6.359 8.242", "O 9.020 9.949 4.403", "O 3.826 7.663 6.053", "O 10.929 11.360 5.491", "O 5.112 9.720 10.351", "O 11.381 5.256 1.699", "O 5.571 5.072 5.834", "O 12.226 5.616 11.366", "O 1.494 7.049 7.897", "O 0.911 8.512 10.415", "O 3.231 6.899 10.063", "O 8.160 0.973 8.396", "O 2.342 6.560 0.027", "O 2.133 2.300 2.696", "O 11.559 7.694 3.711", "O 2.994 0.412 9.466", "O 10.604 9.648 10.147", "O 5.816 2.511 6.426", "O 0.864 6.428 5.170", "O 9.346 2.829 1.886", "O 6.245 12.011 9.087", "O 0.636 9.601 4.554", "O 4.506 3.275 3.756", "O 4.717 2.725 8.920", "O 1.942 2.227 7.595", "O 9.627 0.096 10.849", "O 2.755 0.662 4.881", "O 0.389 1.750 9.934", "O 7.484 12.566 5.793", "O 3.534 2.936 11.441", "O 3.150 9.164 8.311", "O 8.701 10.390 7.503", "O 9.728 8.219 6.109", "O 3.361 5.080 7.635", "O 3.400 11.525 2.609", "O 7.144 8.015 12.353", "O 10.523 4.103 9.650", "O 3.616 6.138 3.633", "O 5.331 5.016 10.760", "O 1.790 3.732 5.024", "O 11.224 0.723 1.508", "O 11.815 3.159 3.679", "O 5.346 6.151 0.919", "O 3.947 8.941 0.260", "O 8.744 8.126 2.274", "O 8.974 12.176 2.529", "O 6.827 10.195 1.797", "O 7.572 10.757 11.000", "O 12.145 11.547 11.700", "O 8.309 5.712 1.027", "O 1.913 0.420 0.045", "O 10.633 2.905 12.160", "O 6.339 10.244 4.755", "O 10.152 7.611 11.969", "O 9.683 10.284 0.448", "O 1.049 5.391 2.714", "O 5.835 12.497 3.001", "O 1.819 11.266 6.555", "O 1.711 4.461 10.283", "O 5.775 0.841 11.208", "O 11.279 6.898 8.982", "O 0.195 4.296 7.975", "O 8.239 8.276 9.337", "O 9.067 5.992 7.470", "O 10.369 2.902 7.290", "O 8.358 4.022 5.023", "O 4.573 12.098 6.906", "O 0.609 3.408 0.350", "O 7.831 2.417 10.573", "O 9.768 5.836 3.525", "O 3.339 4.328 1.317", "O 12.531 1.115 6.048", "O 6.984 2.472 3.182", "O 6.110 9.299 7.249", "O 9.690 1.084 4.774", "O 8.271 5.581 10.589", "O 10.951 0.128 8.048", "O 11.897 9.458 7.122", "O 0.932 10.345 0.979", "O 2.187 8.338 2.635", "O 11.088 5.062 5.622", "O 11.045 10.262 2.933", "O 5.310 8.233 2.943", "O 4.908 11.509 0.040", "O 4.565 1.833 1.339", "O 0.416 11.239 8.999", "O 2.669 10.835 11.139"], "greatest_shear_stress_from_being_held_cubic_GPa": 1.5}, "network_in_r²SCAN": {"percent_of_atoms_by_their_number_of_bonds": {"In": {"5": 30, "6": 68, "7": 2}, "Hf": {"6": 70, "7": 30}, "O": {"2": 1, "3": 32, "4": 66, "5": 1}}, "bonds'_quartiles_Å": {"In–O": [2.106, 2.174, 2.252], "Hf–O": [2.049, 2.121, 2.202]}, "percent_of_linked_polyhedra_that_share": {"a corner": 64, "an edge": 35, "a face": 1}, "radius_of_a_cell's_widest_void_to_the_nuclei_Å": 2.4, "Bragg_strength": 0.27, "percent_of_crystal-like_atoms": 7, "mean_Bader_charges_e": {"In": 1.94, "Hf": 2.7, "O": -1.3}}, "edge_states_in_HSE06": {"highest_filled": {"atoms_that_it_is_spread_over": 12, "percent_on": {"In": 6, "Hf": 1, "O": 93}}, "lowest_empty": {"atoms_that_it_is_spread_over": 131, "percent_on": {"In": 42, "Hf": 2, "O": 56}}}, "warnings_on_these_values": ["permittivities: soft_polar_mode", "DD-PBE0's ε∞: coarse_field_mesh"], "values": {"gap, in eV": {"r²SCAN": 1.57, "TASK": 2.46, "HSE06": 2.5, "HISS": 3.4, "DD-PBE0": 3.13, "DD-RSH-CAM": 3.85}, "valence edge against a reference at the O atoms, in eV": {"r²SCAN": -10.5, "TASK": -11.06, "HSE06": -11.2, "HISS": -12.24, "DD-PBE0": -11.56, "DD-RSH-CAM": -12.31}, "conduction edge against a reference at the O atoms, in eV": {"r²SCAN": -8.93, "TASK": -8.6, "HSE06": -8.7, "HISS": -8.83, "DD-PBE0": -8.43, "DD-RSH-CAM": -8.47}, "electron's effective mass, in m₀": {"r²SCAN": 0.254, "TASK": 0.304, "HSE06": 0.268}, "optical permittivity ε∞": {"r²SCAN": 4.49, "DD-PBE0": 4.11}, "ions' part of the static permittivity": {"r²SCAN": 14.3}, "density, in g/cm³": {"r²SCAN": 7.47}, "mean In–O bond, in Å": {"r²SCAN": 2.197}, "mean Hf–O bond, in Å": {"r²SCAN": 2.132}, "mean number of bonds of In": {"r²SCAN": 5.72}, "mean number of bonds of Hf": {"r²SCAN": 6.3}, "mean number of bonds of O": {"r²SCAN": 3.67}}, "ageing_in_r²SCAN": {"trials": 902, "distinct_lower_forms_found,_summed_over_their_rounds": 3, "lower_forms_taken": 2, "each_cell's_fall_in_energy_eV": [0.18], "like_trials_afterwards_at_random_sites": 24, "falls_of_over_0.04_eV_in_those": []}, "note_on_the_runs": "A run of the ageing, or of its test, holds up to about 50 relaxations, of which only the longest gives the steps and atoms below. A figure in a warning there is one run's.", "run_times": ["anneals by molecular dynamics, and relaxations with a learned potential, and not DFT, 3 runs (155 atoms): 74 to 717 s each on one shared H100.", "r²SCAN relaxation of the atoms and the volume, in our DFT code, 3 runs (155 atoms): 48 to 127 s each on 16 vCPUs (AMD EPYC, Intel Xeon).", "rough r²SCAN relaxations that age the cell, in our DFT code, 302 runs (154 to 156 atoms): 230 to 1,937 s each on 8 vCPUs (AMD EPYC, Intel Xeon).", "r²SCAN relaxations of the ageing's lower forms, in our DFT code, 2 runs (155 atoms): 45 to 132 s each on 16 vCPUs (AMD EPYC, Intel Xeon).", "permittivities by perturbation theory, in r²SCAN and then DD-PBE0, in our DFT code (155 atoms): 99 s on one H100.", "single points in r²SCAN, TASK, HSE06, HISS, DD-PBE0, DD-RSH-CAM, with the search for lower states, in our DFT code (155 atoms): 221 s on one H100.", "effective masses by perturbation theory, in r²SCAN, TASK and HSE06, in our DFT code (155 atoms): 27 s on one H100.", "r²SCAN relaxations that test the cell's ageing, in our DFT code (156 atoms): 3,436 s on 16 vCPUs (Intel Xeon)."]}